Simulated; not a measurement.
{"formula": "Tb5Sb3", "space_group": "P6_3/mcm", "property": "surface energy and work function", "of": {"face": "(1 0 -1 1)", "terminations": ["2 Tb, with Sb at 0.67 Å beneath it as cut", "Sb, with Tb at 0.14 Å beneath it as cut"]}, "method": {"name": "r²SCAN+rVV10 on a slab", "program": "our DFT code", "known_error": "In our r²SCAN tests on four faces of Fe and Ni, work functions were 0.25 to 1.0 eV too low, and Fe's mean surface energy matched measurement; other magnets' are untested."}, "notes": ["The slab was started in the crystal's magnetic order, and no other was tried at the face.", "The surface stress is rough: in our test on one face of a metal, it went from 0.8 to 1.9 N/m with the mesh and the thickness.", "The cut breaks 20.1 Tb–Tb (3.14 to 3.86 Å) and 19.0 Tb–Sb (3.05 to 3.37 Å) bonds per nm², for the two new faces together.", "The slab's two sides differ, so its energy and stress are their means, and any pair of numbers is in the order of the terminations.", "The slab is bare and stoichiometric. A learned potential (PET-OMat) chose its cut and starting positions, from which r²SCAN+rVV10 relaxed it, with its middle held. A reconstruction may have been missed, and no other thickness was tried.", "The values leave out spin–orbit coupling.", "The remaining notes are on the crystal's structure and ground state.", "Tb is calculated as trivalent, with its 4f electrons held in the core, so their moment and levels are left out. Its PAW file is pslibrary's, regenerated with an added f projector that was set by agreement with VASP.", "The ground state's values with spin–orbit coupling are our DFT code's without it, plus the changes that VASP finds in r²SCAN, since our DFT code can't add it with our PAW files that hold 4f electrons in the core."], "caution": "The crystal's structure or ground state is in some doubt; see the notes after the results.", "values": {"mean_surface_energy_J_per_m2": 1.27, "work_function_eV": [3.01, 3.33], "mean_tensile_surface_stress_averaged_over_directions_N_per_m": 1.2, "outer_atoms_move_out_from_slab_middle_A": [{"Tb": {"least": -0.4, "greatest": -0.27}}, {"Sb": -0.04}]}, "structure": {"cell": {"a": 8.967, "c": 6.272}, "sites": [["Tb", "4d", "1/3", "2/3", 0], ["Tb", "6g", 0.2483, 0, 0.25], ["Sb", "6g", 0.6128, 0, 0.25]], "relaxed_in": "r²SCAN+rVV10", "starting_structure": "a calculated one from the Materials Project", "slab": {"atoms": 48, "thickness_A": 14.6, "surface_cell": {"a": 8.97, "b": 10.94, "gamma": 65.8}}}, "ground_state": {"method": "r²SCAN+rVV10", "program": "our DFT code", "energy_above_hull_meV_per_atom": 0, "magnetic_order_without_4f_moments": "antiferromagnetic", "kind_of_order_is_decided_in_this_method": false}, "notes_on_the_results": {"notes": ["Another cut of this face gives 1.25 J/m².", "The remaining notes are on the crystal's structure and ground state.", "Learned potentials relaxed some other structures of this formula and put them higher, and DFT didn't calculate them, so one may still be lower.", "The magnetic order is undecided, since the lowest states are too close to rank with confidence. DFT often gives a metal weak moments, outside its 4f shells, that the real one lacks, so this one's may not be real. In the real crystal, ordered 4f spins can induce such weak moments, and set their order."]}, "run_times": {"this_property": ["The learned potential PET-OMat, first guess at the structure, which DFT may not use (16 atoms): 8 s on 4 vCPUs (Intel Xeon).", "The learned potential PET-OMat, screening and relaxations of candidate slabs, 3 runs (at most 96 atoms): from 45 s (1 face) to 2.3 min (11 faces) on 16 vCPUs (AMD EPYC), summing to 4.2 min.", "Our DFT code, r²SCAN+rVV10 relaxation in a fixed cell, 5 runs (spin-polarised, cell with vacuum): from 2.4 min (32 atoms, 30 k-points, 4 steps) to 91 min (48 atoms, 20 k-points, 6 steps) on 16 vCPUs, summing to 2.2 h.", "Our DFT code, r²SCAN+rVV10 single point, 8 runs (spin-polarised): from 3.7 min (16 atoms, 539 k-points) to 25 min (48 atoms, 35 k-points, cell with vacuum) on 16 vCPUs, summing to 90 min.", "Together these used 60 vCPU-hours.", "These runs were for 5 cuts of its faces together."]}}